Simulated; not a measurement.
{"formula": "Pd6Au2Zn", "space_group": "C2/m", "property": "band gap", "method": {"name": "HSE06, without phonons or spin–orbit coupling", "program": "dft", "known_error": "In our tests HSE06 closed several narrow gaps, of up to 0.3 eV, and an optical one of 0.75 eV. A zero can also be false where the real crystal has a lower symmetry."}, "structure": {"cell": {"a": 8.888, "b": 3.941, "c": 8.367, "beta": 109.91}, "sites": [["Pd", "4i", 0.0059, 0, 0.6782], ["Pd", "4i", 0.3262, 0, 0.1066], ["Pd", "4i", 0.3446, 0, 0.7899], ["Au", "4i", 0.3323, 0, 0.4422], ["Zn", "2a", 0, 0, 0]], "relaxed_in": "r²SCAN", "starting_structure": "a calculated one from the Alexandria database"}, "values": {"band_gap_eV": 0.0, "band_gap_with_spin_orbit_eV": null}, "ground_state": {"method": "r²SCAN", "program": "dft", "energy_above_hull_meV_per_atom": 5, "band_gap_eV": 0.0, "band_gap_with_spin_orbit_eV": 0.0, "magnetic_order": "none"}, "notes_on_the_results": {"notes": ["HSE06 with spin–orbit coupling wasn't run, since so plain a metal would have no gap with it either."]}, "run_times": {"this_property": ["HSE06 single point with band energies (9 atoms, 144 k-points, bands at 13 k-points): 38 s on 16 vCPUs (AMD EPYC)."]}}